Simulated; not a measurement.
{"formula": "HgZrI2", "space_group": "R3m", "property": "spin–orbit splittings at the band edges", "method": {"name": "r²SCAN with spin–orbit coupling", "program": "dft", "known_error": "In our tests on 11 semiconductors with no atom heavier than tellurium, r²SCAN's split-off energies were typically 5% under the measured ones (in Carrier and Wei, arXiv:cond-mat/0403409), while its gaps are usually too narrow, and its spin splittings have had only one test against measurement (Sakano et al., arXiv:1205.3005)."}, "notes": ["The bands, and so the gap, were made self-consistent with spin–orbit coupling, with no atom moved.", "The ground state's gap with the coupling is from another run, whose band edges were sought in another way.", "Coordinates of k are in the reciprocal axes of the conventional cell.", "The remaining notes are on the crystal's structure and ground state.", "With spin–orbit coupling a gap in r²SCAN+rVV10 is usually too narrow, so it needn't be nearer the real one than the gap without."], "caution": "The crystal's structure or ground state is in some doubt; see the notes after the results.", "values": {"r²SCAN_gap_without_the_coupling_eV": 0.66, "r²SCAN_gap_with_the_coupling_eV": 0.54, "valence_top_at": "near k = (0.33, 0.33, 0)", "conduction_bottom_at": "zone-boundary point k = (0.5, 0, 0.5)", "valence_spin_splitting_meV": 110, "conduction_spin_splitting_meV": 0, "conduction_spin_splitting_coefficient_α_eV_Å": 0.21}, "structure": {"cell": {"a": 3.759, "c": 32.376}, "sites": [["Hg", "3a", 0, 0, 0], ["Zr", "3a", 0, 0, 0.1583], ["I", "3a", 0, 0, 0.7644], ["I", "3a", 0, 0, 0.8855]], "relaxed_in": "r²SCAN+rVV10", "starting_structure": "a calculated one from the Alexandria database"}, "ground_state": {"method": "r²SCAN+rVV10", "program": "dft", "energy_above_hull_meV_per_atom": 104, "magnetic_order": "none"}, "notes_on_the_results": {"notes": ["Without the coupling, neither edge is a threefold level that lies clear of the other bands, so no split-off energy is given.", "Spins at the valence edge: the band's two branches lie 108 meV apart, with their spins along [0 0 1]. The edge is a valley away from the k-points at which time reversal makes them meet, so it has no linear coefficient.", "Spins at the conduction edge: the band's two branches lie within 1 meV of each other. Near the zone-boundary point k = (0.5, 0, 0.5) they part by 2αk, with a linear coefficient α of 0.21 eV Å along [2 1 0], 0.06 along [0 1 0], and next to nothing at right angles to both. The spins keep mostly to one axis, along [0 1 0]. Their component along it makes up 92% of their squared length, with each direction of k weighted by its splitting squared. The points that are equivalent to it, or nearly, have other axes, and over them all the share is 50%. Rashba's pattern makes up 24% of the spins' squared length, with the same weights.", "The remaining notes are on the crystal's structure and ground state.", "The crystal's strongest bonds, judged by their lengths, formed layers before its relaxation, and now form a three-dimensional network.", "At its size, the gap in r²SCAN+rVV10 is typically 20 to 40% too narrow, by our tests, and can be under half the real one."]}, "run_times": {"this_property": ["r²SCAN single point, 2 runs (4 atoms): 9 s (100 k-points) and 17 s (432 k-points) on 4 vCPUs (Intel Xeon).", "r²SCAN single point with band energies, 3 runs (4 atoms, 169 k-points): from 13 s (bands at 15 k-points) to 24 s (bands at 90 k-points) on 4 vCPUs (Intel Xeon), summing to 52 s.", "r²SCAN+SOC single point with band energies (4 atoms, 98 k-points, with a search for the band edges over many further k-points): 14 s on 16 vCPUs (Intel Xeon).", "Together these used 8.9 vCPU-minutes."]}}